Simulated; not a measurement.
{"formula": "RbMnScSe3", "space_group": "Cmcm", "property": "orbital make-up of the electronic states", "method": {"name": "r²SCAN+rVV10, with Löwdin's projections of the states", "program": "our DFT code", "known_error": "In our tests on 61 crystals, our DFT code and VASP agreed within 0.05 eV on a centre and 1 point on a share nine times in ten, but another choice of orbitals often changes a share by 10 to 60% of itself, and typically moves a centre by 0.1 eV, or by 0.3 for an early metal's d and 0.7 for a metal's p."}, "notes": ["Our DFT code projects the states on free atoms' orbitals, made orthogonal by Löwdin's method, and our own script averages over energy, so counts and shares are approximate.", "A shell's centre is the mean energy of the middle 80% of its filled states, over all its element's atoms, and its marks are the means around their 10% and 90% points. Its count includes its share of the bonds, so a formally empty shell has one too.", "Energies are from the valence-band top, and states are counted down to −12 eV, or −17 for Rb 4p, Sc 3d and Se 4p. A shell may have gaps between its marks, so its centre is a mean and needn't be a level. Weight in a distant band can pull a mark far out, and the centre too.", "The shares of the highest filled and the lowest empty state are means over any states that are degenerate with them. Those within 0.3 eV can differ, since a flatter band nearby can outweigh that state.", "The rest of the states lies in shells that aren't named, such as most elements' outer s, or in no orbital, as between the atoms. Most metals' empty p shells aren't projected on, so their neighbours' counts and shares take in part of that weight.", "The d shell of Sc is wide enough to take in part of the neighbours' states, so its weight in the filled states can be too high.", "These states are calculated without spin–orbit coupling, which would split Rb 4p and Se 4p.", "The remaining notes are on the crystal's structure and ground state.", "Without a U, the gap in r²SCAN+rVV10 of a compound with moments on an open d shell can be several times too narrow.", "r²SCAN+rVV10 can choose the wrong magnetic order, or give one to a crystal that really has none."], "values": {"filled_shells": {"Rb 4p": {"electrons_per_atom": 6.0, "centre_eV": -10.67, "lower_mark_eV": -10.9, "upper_mark_eV": -10.6}, "Mn 3d": {"electrons_per_atom": 5.4, "centre_eV": -2.44, "lower_mark_eV": -3.7, "upper_mark_eV": -0.5}, "Sc 3d": {"electrons_per_atom": 1.6, "centre_eV": null, "lower_mark_eV": null, "upper_mark_eV": -0.7}, "Se 4p": {"electrons_per_atom": 4.9, "centre_eV": -2.18, "lower_mark_eV": -3.8, "upper_mark_eV": -0.5}}, "shares_within_0.3_eV_of_the_valence_band_top_percent": {"Se 4p": 65, "Mn 3d": 27, "Sc 3d": 4, "the rest": 4}, "shares_within_0.3_eV_of_the_conduction_band_bottom_percent": {"Sc 3d": 58, "Mn 3d": 29, "Se 4p": 7, "the rest": 6}, "shares_of_the_highest_filled_state_percent": {"Se 4p": 71, "Mn 3d": 23, "Sc 3d": 2, "the rest": 3}, "shares_of_the_lowest_empty_state_percent": {"Sc 3d": 67, "Mn 3d": 23, "Se 4p": 5, "the rest": 5}}, "structure": {"cell": {"a": 3.991, "b": 15.102, "c": 10.528}, "sites": [["Rb", "4c", 0, 0.2566, 0.25], ["Mn", "4c", 0, 0.5393, 0.25], ["Sc", "4a", 0, 0, 0], ["Se", "4c", 0, 0.9403, 0.25], ["Se", "8f", 0, 0.3797, 0.548]], "relaxed_in": "r²SCAN+rVV10", "starting_structure": "a calculated one, made by putting other elements into a structure from the Materials Project or the Crystallography Open Database and relaxing it with the learned potential PET-OMat"}, "ground_state": {"method": "r²SCAN+rVV10", "program": "our DFT code", "energy_above_hull_meV_per_atom": 8, "magnetic_order": "antiferromagnetic"}, "notes_on_the_results": {"notes": ["Part of Sc 3d lies far down, among the s bands, which pull its lower mark down to −7.9 eV, and can pull its centre too, which comes out at −2.24 eV, so neither is given as a value.", "The highest energy at which Rb 4p holds most of the states is −10.51 eV, and the next band begins 5.90 eV above that."]}, "run_times": {"this_property": ["Our DFT code, r²SCAN+rVV10 single point with density of states (24 atoms, 48 k-points, 336-point k-mesh for the density of states, spin-polarised): 3.6 min on 16 vCPUs (Intel Xeon)."]}}